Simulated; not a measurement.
{"formula": "Ba3GeCl2", "space_group": "Immm", "property": "optical response and colour of a metal", "method": {"name": "r²SCAN+rVV10", "program": "dft", "known_error": "In our tests on 21 metals, its reflectance near 633 nm missed the measured one by 4 percentage points in the median, but by 19 to 28 in copper, TiN and AuAl₂, and in an earlier test by 38 in VN."}, "notes": ["The spectrum is that of independent particles, without local fields or spin–orbit coupling. The free electrons' damping isn't calculated, but taken as 0.1 eV. The transitions between bands are smeared by 0.1 eV, and their lifetimes, which would smooth peaks and dips, are left out.", "A reflectance is a flat surface's at normal incidence, and the colour is that of its mirror reflection in daylight. They and ε are means over polarisations. The film is free-standing and has that mean ε, and the sunlight is AM1.5G. The sphere is far smaller than the wavelength, and a value for a range is a mean over photon energy. The dip is the lowest clear local minimum from 390 to 750 nm, and its place is only rough."], "caution": "Some of these results are doubtful; see the notes after them.", "structure": {"cell": {"a": 4.78, "b": 6.523, "c": 13.652}, "sites": [["Ba", "2a", 0, 0, 0], ["Ba", "4i", 0, 0, 0.3402], ["Ge", "2d", 0.5, 0, 0.5], ["Cl", "4j", 0.5, 0, 0.1656]], "relaxed_in": "r²SCAN+rVV10", "starting_structure": "a calculated one, made by putting other elements into a structure from the Materials Project or the Crystallography Open Database and relaxing it with the learned potential PET-OMat"}, "values": {"unscreened_plasma_energy_of_free_electrons_eV": null, "polarisation_of_plasmon_and_onset": "none, as they are those of the mean ε", "lowest_plasmon_eV": null, "interband_onset_eV": null, "reflectance_percent": {"450 nm": 25, "550 nm": 24, "633 nm": 25, "650 nm": 26}, "permittivity_at_633_nm": {"ε1": 3.6, "ε2": 5.4}, "dip_in_reflectance": {"wavelength_nm": 580, "reflectance_percent": 23}, "interband_ε2": {"0.5 eV": 7.8, "0.75 eV": 6.7, "1 eV": 6.5, "1.25 eV": 5.9, "1.5 eV": 6.8, "2 eV": 5.1, "3 eV": 4.9, "5 eV": 4.1}, "colour_CIELAB": {"L*": 56, "a*": -1, "b*": -3, "C*": 3}, "sunlight_absorbed_by_an_opaque_piece_percent": 73, "daylight_through_a_10_nm_film_percent": 59, "width_of_hyperbolic_range_eV": 0.0, "absorption_of_a_small_sphere_in_water_um2_per_um3": {"400 to 700 nm": 18, "700 to 1350 nm": 7.3}, "mean_interband_ε2_from_800_to_2500_nm": 6.5}, "ground_state": {"method": "r²SCAN+rVV10", "program": "dft", "energy_above_hull_meV_per_atom": 21, "magnetic_order": "none"}, "notes_on_the_results": {"notes": ["In this method it is a semimetal, whose few free carriers depend on how the Fermi level is smeared. Their plasma energy comes out about 0.8 eV (0.8 along a, 0.9 along b and 0.7 along c), which is too rough to count as a value, and the plasmon gets none either.", "Up to 8 eV, the mean ε₂ of the transitions between bands has local peaks of 6.2 at 2.5 eV and 4.3 at 5.2 eV. It is already over 1 at 0.3 eV, the lowest energy that is looked at, so no onset is given.", "At 633 nm, depending on the polarisation, it reflects 21% along a, 28% along b and 26% along c, a contrast of 7 points.", "Between 0.5 and 5 eV, a small sphere of it in water absorbs with its most prominent peak at 4.32 eV, where its cross-section for each volume is 37 μm² per μm³ and ε is 1.1 + 3.3i for the polarisation that absorbs most. The sphere's plasmon needs ε₁ near −3.5 and a small ε₂.", "From 5.64 eV to 5.86 eV, ε₁ is negative for one polarisation and positive for another. But to count as hyperbolic it has to be larger in size than ε₂ in both, and no such range is 0.05 eV wide. Within that stretch it comes nearest at 5.76 eV, where ε is −0.16 + 3.2i along a, 0.53 + 2.9i along b and 0.66 + 3.2i along c."]}, "run_times": {"this_property": ["r²SCAN+rVV10 single point with independent-particle optics (6 atoms, 320 k-points, 160-point k-mesh for the optics, 102 bands, k·p interpolation between the k-points): 95 s on 4 vCPUs (Intel Xeon)."]}}